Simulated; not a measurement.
{"formula": "SiC", "space_group": "P6_3mc", "property": "point defect", "of": {"defect": "C on Si's site"}, "method": {"name": "HSE06 supercell at one k-point, with the atoms relaxed from where r²SCAN left them after a search in PBEsol, and corrected for its size, with r²SCAN's changes of energy in a larger supercell of 156 atoms", "program": "VASP 6.6.1, with our DFT code for the band gap and the permittivities, and pydefect 0.10.1 for the correction", "known_error": "This sort of defect wasn't checked systematically, but donors' levels deeper than 0.1 eV were 0.3 eV from measured ones on average, and anion vacancies' 0.5 eV; those tests had no larger supercell and no relaxation in the hybrid."}, "notes": ["Charges from +2 to −2 were calculated, in a supercell of 64 atoms whose images lie 9.6 Å apart. There, at one mean-value k-point, away from Γ, VASP relaxed 18 defect structures with PBEsol, and then, with r²SCAN, the best at each charge that the defect held. A relaxation stops, often at its first step in the second functional, once it is predicted to gain under 4 meV more in the first or 8 meV in the second, and that gain is counted. One that runs out of steps may have up to 50 meV left. The size correction (after Kumagai and Oba) uses a static permittivity of 9.6 to 10.7 by axis.", "An electron that might trap itself beside it wasn't sought. Only the nearest neighbours are listed, so longer bonds may be left out.", "The remaining notes are on the crystal's structure and ground state.", "The gap in r²SCAN is typically 20 to 30% too narrow, by our tests."], "caution": "Some of these results are doubtful; see the notes after them.", "values": {"host_band_gap_eV": 3.16, "stable_charges": [0], "transition_levels": []}, "structure": {"cell": {"a": 3.075, "c": 5.048}, "sites": [["Si", "2b", "1/3", "2/3", 0], ["C", "2b", "1/3", "2/3", 0.3758]], "relaxed_in": "r²SCAN", "starting_structure": "a measured one from the Crystallography Open Database"}, "ground_state": {"method": "r²SCAN", "program": "our DFT code", "energy_above_hull_meV_per_atom": 0, "magnetic_order": "none"}, "notes_on_the_results": {"notes": ["VASP then relaxed the perfect cell and four of the defect's structures in HSE06, on the same lattice. The perfect cell's atoms hardly moved. The valence-band top is the perfect cell's highest level, moved by r²SCAN's step from its k-point to the true top, and the gap of 3.2 eV is HSE06's by our DFT code.", "With r²SCAN, VASP also relaxed the states that are stable or nearly so in a larger supercell, of 156 atoms whose images lie 12.2 Å apart, and corrected them likewise. That changed their energies by −0.04 eV at 0. HSE06 wasn't run in that cell, and its energies at those charges are given the same changes.", "The defect is neutral at every Fermi level, with no level found in the gap. No positive state was found to be stable in the gap. No negative state was found to be stable in the gap.", "Counting from the valence-band top, the study from r²SCAN's energies, in the same gap, has no level in the gap.", "At a charge of 0, it has 4 C at 1.66 to 1.69 Å, where Si had 4 C at 1.89 Å.", "The defect's own relaxation in HSE06 gained 0.01 eV at +2, 0.00 eV at 0, 0.01 eV at −1 and 0.01 eV at −2.", "HSE06 often makes so wide a gap too narrow, by a few tenths of an eV or, in the widest, by over 2 eV, so levels may lie further from one edge or both than is given, and one just inside the true gap may be missed.", "Another form of this crystal is 4 meV per atom lower, so this one may be unstable to a distortion that this supercell can't hold.", "The remaining notes are on the crystal's structure and ground state.", "Another structure of this formula is level with the crystal within the error of its estimate. The estimate rests on a stored DFT result in VASP's r²SCAN, shifted by a fit to the scale of our DFT code's r²SCAN. Only the shift depends on a structure that a learned potential relaxed."]}, "run_times": {"this_property": ["Our DFT code, r²SCAN single point (4 atoms, 320 k-points): 3 s on 4 vCPUs (AMD EPYC).", "Our DFT code, HSE06 single point with band energies (4 atoms, 320 k-points, bands at 1 k-point): 7 s on 16 vCPUs (AMD EPYC).", "Our DFT code, r²SCAN single point with band energies (4 atoms, 600 k-points, bands at 4 k-points): 3 s on 4 vCPUs (AMD EPYC).", "Our DFT code, r²SCAN DFPT Γ-point phonons, permittivity and Born charges with their ground state (4 atoms, 320 k-points, 320-point k-mesh for the density and further k-points of its own for the field's response): 12 s on 4 vCPUs (AMD EPYC).", "pydefect, finite-size charge corrections, 23 runs: 2 to 3 s each on 4 vCPUs, summing to 47 s.", "Its runs, timed or not, include those on the perfect crystal, and the semilocal search for the defect's structures."]}}